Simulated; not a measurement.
{"formula": "LiAcNpO5", "space_group": "C2/c", "property": "relaxed structure and formation energy", "method": {"name": "r²SCAN", "program": "dft", "known_error": "On compounds of Pa to Cm in our tests, with or without rVV10, it missed over 50 measured formation enthalpies by 0.07 to 0.08 eV per atom and 147 volumes by 2.2% on average."}, "notes": ["A learned potential took the relaxation's first steps, and DFT finished it. No distortion of lower symmetry was looked for, except any that an order of spins or orbitals brings, so the crystal may be unstable against one.", "The values with spin–orbit coupling rest on a further run, with no atom moved and the spins started along c. All the others leave it out. With Pa to Cm we haven't tested the coupling's effect on the formation energy against measurement, and it can differ much between functionals and between programs.", "The hull is built from a list of measured and predicted phases of these elements, in the same method. Most of those were relaxed by a learned potential and then loosely by DFT, which in a few left the potential's cell as it was.", "In our tests the cohesive energies of Th to Cm missed by up to 1 eV per atom.", "A label such as O1 counts that element's sites, in the structure's order.", "The formation energy is relative to bcc Li, fcc Ac, α-Np and O₂ molecules.", "Our list of phases has no other structure of this formula, so none was compared.", "A partly filled 5f shell has several states in r²SCAN, and a calculation can end in one that is up to 0.1 eV per atom above the lowest, with another gap and another ranking of the magnetic orders.", "The moments on neptunium are the spins alone, without the orbital moment, which opposes the spin and is usually as large or larger. The real moments on neptunium, and their order, may be quite different, or they may vanish.", "Actinium and neptunium have no stable isotopes, so this crystal is radioactive.", "With spin–orbit coupling a gap in r²SCAN is usually too narrow, so it needn't be nearer the real one than the gap without.", "r²SCAN can choose the wrong magnetic order, or give one to a crystal that really has none."], "values": {"formation_energy_eV_per_atom": -3.172, "energy_above_hull_meV_per_atom": 0, "cohesive_energy_eV_per_atom": 6.13, "band_gap_eV": 1.98, "gap_is_direct": false, "least_direct_gap_eV": 2.0, "density_g_per_cm3": 7.56, "volume_Å3_per_atom": 15.13, "magnetic_order": "antiferromagnetic", "kind_of_order_is_decided_in_this_method": true, "net_moment_μB_per_formula_unit": 0.0, "formation_energy_with_spin_orbit_eV_per_atom": -3.207, "band_gap_with_spin_orbit_eV": 1.63, "dimensions_of_bonding": 3, "is_polar": false, "nearest_neighbours_Å": {"Li–O": 1.97, "Np–O": 2.0, "Ac–O": 2.46}, "neighbours": {"Li": "4 O (2 at 1.97 and 2 at 2.02 Å) [LiO₄ tetrahedron, angles 97 to 120°]", "Ac": "9 O (7 at 2.46 to 2.87 and 2 at 3.50 Å) and 1 Li at 3.40 Å [2 more O at 4.00 Å]", "Np": "6 O (2 at 2.00, 2 at 2.05 and 2 at 2.12 Å) [NpO₆ octahedron, angles 83 to 97°]", "O1": "2 Np at 2.12 Å (136° apart) and 1 Ac at 2.46 Å", "O2": "1 Li at 1.97 Å, 1 Np at 2.05 Å and 2 Ac at 2.58 and 2.87 Å", "O3": "1 Np at 2.00 Å, 1 Li at 2.02 Å and 2 Ac at 2.55 and 3.50 Å"}, "shortest_distances_of_other_pairs_Å": {"Li–Np": 3.6, "Ac–Np": 3.63, "Np–Np": 3.92}, "lowest_mixture_of_other_formulas": [{"formula": "Ac2NpO6", "space_group": "Pnnm", "share_of_atoms": 0.562, "formation_energy_eV_per_atom": -3.458, "structure_is_from": "Alexandria"}, {"formula": "Li2NpO4", "space_group": "Pnma", "share_of_atoms": 0.438, "formation_energy_eV_per_atom": -2.779, "structure_is_by_analogy": true}], "energy_above_that_mixture_meV_per_atom": -12}, "structure": {"cell": {"a": 6.866, "b": 9.67, "c": 7.848, "beta": 111.66}, "sites": [["Li", "4e", 0, 0.3123, 0.25], ["Ac", "4e", 0, 0.6638, 0.25], ["Np", "4a", 0, 0, 0], ["O", "4e", 0, 0.9182, 0.25], ["O", "8f", 0.0999, 0.1952, 0.0939], ["O", "8f", 0.196, 0.4512, 0.4221]], "relaxed_in": "r²SCAN", "before_relaxation": {"source": "a calculated one from the Alexandria database", "space_group": "C2/c", "cell": {"a": 7.161, "b": 9.725, "c": 8.071, "beta": 115.54}, "sites": [["Li", "4e", 0, 0.3113, 0.25], ["Ac", "4e", 0, 0.6737, 0.25], ["Np", "4a", 0, 0, 0], ["O", "4e", 0, 0.9284, 0.25], ["O", "8f", 0.0955, 0.2019, 0.084], ["O", "8f", 0.2008, 0.456, 0.4038]]}}, "notes_on_the_results": {"notes": ["Through its 4 O, Li shares edges with 3 Ac, and corners with 2 Ac and 4 Np. Through its 9 O, Ac shares edges with 3 Li, 4 Ac and 4 Np, and corners with 2 Li and 2 Np. Through its 6 O, Np shares edges with 4 Ac, and corners with 4 Li, 2 Ac and 2 Np (Np–O–Np 136°).", "The band gap is indirect, from the zone-boundary point k = (0, 1, 0.5) to the zone-boundary point k = (0.5, 0.5, 0). The least direct gap lies at Γ. r²SCAN puts the filled 5f levels of neptunium too high and the empty ones too low, so the real gap may be much wider than r²SCAN's, as it was by 1.5 to 2 eV in our tests of three dioxides. Here k is in the reciprocal axes of the conventional cell."]}, "run_times": {"relaxation_and_ground_state": ["The learned potential PET-OMat, first guess at the structure, which DFT may not use (16 atoms): 10 s on 4 vCPUs (AMD EPYC).", "r²SCAN single point, 5 runs (16 atoms): from 15 s (45 k-points, light settings) to 68 s (45 k-points, spin-polarised) on 4 vCPUs (Intel Xeon), summing to 3.3 min.", "r²SCAN single point, 17 runs (spin-polarised): from 15 s (16 atoms, 45 k-points, light settings) to 2.1 min (32 atoms, 24 k-points, light settings) on 16 vCPUs, summing to 17 min.", "r²SCAN relaxation (16 atoms, 45 k-points, spin-polarised, 15 steps): 86 s on 16 vCPUs (AMD EPYC).", "r²SCAN single point with band energies, 3 runs (16 atoms, spin-polarised): from 21 s (24 k-points, bands at 16 k-points) to 2.0 min (160 k-points, bands at 190 k-points) on 16 vCPUs (Intel Xeon), summing to 3.7 min.", "r²SCAN+SOC single point with band energies, 2 runs (16 atoms, 24 k-points): 1.9 min (bands at 16 k-points) and 8.3 min (with a search for the band edges over many further k-points) on 16 vCPUs (Intel Xeon).", "Together these used 8.8 vCPU-hours."]}}